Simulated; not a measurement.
{"molecule": "Mg(NEt2)(OH)", "what": "The cross section and rate for the ionisation of (diethylamido)(hydroxo)magnesium by electrons, with its polarisability, in the gas", "formula": "C4H11MgNO", "ligands": {"NEt2": "diethylamido", "OH": "hydroxo"}, "about": "Each species is calculated as one molecule in vacuum, in its lowest form found. Molecules are chosen to fill series, and some have never been made.", "series": ["The ions of M(NEt2)(OH), in the gas", "The ions of Mg(OH)X, in the gas", "The ions of Mg(NEt2)X, in the gas"], "method": {"structure": "The lowest form found of the neutral, a singlet, from starts that the learned potential OrbMol-v2 proposed. It was relaxed in ωB97X-D3(BJ), in PySCF.", "cross_section": "The binary-encounter-Bethe (BEB) model of Kim and Rudd (Phys. Rev. A 50, 3954), a formula with no fitted constant, on the binding and kinetic energies of Hartree–Fock orbitals from PySCF 2.15.1. Those are in def2-TZVP. The level with the largest share (100%) of the orbital that ωB97X-D3(BJ)'s ion lacks is moved to ωB97M-V's vertical ionisation energy, as is any that lies above that, and the others keep Hartree–Fock's energies, which are often too deep. The rates depend strongly on those levels, so they're rougher than the peak. It's the total over all the ions that a collision gives, but leaves out excitation followed by autoionisation. Orbitals of like energies are listed together. Atoms beyond Ne have that basis uncontracted, and SBKJC core potentials, after Huo and Kim (Chem. Phys. Lett. 319, 576). Ionisation from those cores is left out.", "on_G₀W₀'s_levels": "The same sum, on ωB97X-D3(BJ)'s orbitals in that basis, with their binding energies from PySCF's G₀W₀ (density-fitted, by analytic continuation), and with no level moved. Each estimates a band of the photoelectron spectrum, without spin–orbit coupling, though beyond about 20 eV a real band often breaks up into satellites. Levels that DFT puts deeper than 40 eV only keep DFT's energies, and are marked so. A level's make-up is Löwdin's, in the free atoms' orbitals.", "dipole_and_polarisability": "ωB97M-V without its VV10 term, in PySCF, with all electrons in x2c-TZVPPall and diffuse functions. The polarisability is the electronic part alone, from the dipole in small static fields."}, "checks_against_measurements": ["On 13 measured peak cross sections of main-group molecules (etchants, CO2 and halides of Si, Ga, Ge and Sn), BEB on Hartree–Fock's levels is off by a mean of 1.54 Å² (20.6%), and it misses the limits that were set beforehand (20% in values, 50% in their differences, and 85% of those with the right sign). Its mean signed error is -9.8%, and its largest is 3.71 Å². Its differences between related molecules are 38% off, and 10 of the 11 that are clearly not zero have the right sign. On those 13, BEB on G₀W₀'s levels is off by 22.7%, and misses the limits too. On 7 more (alcohols, oxides of nitrogen and C2H2), which are too few to judge, the two are off by 12.5% and 20.6%, or 16.1% and 19.5% with a rough value for SiMe4.", "The rates, and the cross sections away from the peak, aren't checked.", "On 240 measured photoelectron bands up to 20 eV, of 50 small closed-shell molecules with no metal (matched in order), G₀W₀ is off by a mean of 0.24 eV (1.6%) and at most 1.0 eV, which passes the limit of 3% that was set beforehand. On 58 measured first bands of closed shells, many with heavy atoms, G₀W₀ is off by a mean of 0.15 eV (1.3%) and at most 0.5 eV, which passes the limit of 3% that was set beforehand. Radicals' aren't checked.", "On 16 measured polarisabilities (of hydrides, halides, three metallocenes and OsO4), ωB97M-V is off by a mean of 0.31 Å³ (3.6%), which passes the limit of 6% that was set beforehand, as do its trends. It had no case like this one, so this counts as unchecked."], "vertical_ionisation_energy_eV": {"ωB97M-V": 7.4, "PBE0-D3(BJ)": 7.26, "r²SCAN-D4": 7.19, "B2GP-PLYP-D3(BJ)": 7.41, "CCSD(T)": 7.5}, "Hartree–Fock_orbitals_[binding_eV,kinetic_eV,electrons]": [[8.5, 38.4, 2, "moved to the ionisation energy"], [11.6, 38.8, 2], [12.0, 55.5, 4], [12.8, 40.8, 2], [12.9, 28.8, 2], [13.9, 29.4, 4], [14.7, 29.1, 2], [15.6, 31.7, 2], [16.2, 24.5, 2], [17.0, 29.4, 2], [17.0, 49.8, 2], [17.2, 23.9, 2], [21.2, 34.9, 2], [22.4, 36.9, 2], [25.9, 38.5, 2], [27.9, 35.6, 2], [31.6, 44.5, 2], [33.6, 72.7, 2], [305.6, 436.0, 8], [421.4, 601.9, 2], [557.3, 794.4, 2]], "BEB_cross_section_Å²": {"8 eV": 0.14, "10 eV": 0.63, "12 eV": 1.1, "15 eV": 2.67, "20 eV": 6.34, "30 eV": 11.8, "50 eV": 16.5, "70 eV": 17.5, "100 eV": 17.1, "200 eV": 13.6, "500 eV": 7.98, "1000 eV": 4.84}, "its_peak": {"eV": 75, "Å²": 17.5}, "BEB_rate_coefficient_for_Maxwellian_electrons_m³_per_s": {"kT = 2 eV": {"value": 7.5e-16, "with_the_methods'_highest_and_lowest_ionisation_energies": [7.1e-16, 8.5e-16]}, "kT = 3 eV": {"value": 4.5e-15, "with_the_methods'_highest_and_lowest_ionisation_energies": [4.3e-15, 4.8e-15]}, "kT = 5 eV": {"value": 2.5e-14, "with_the_methods'_highest_and_lowest_ionisation_energies": [2.4e-14, 2.6e-14]}, "kT = 10 eV": {"value": 1.2e-13, "with_the_methods'_highest_and_lowest_ionisation_energies": [1.2e-13, 1.2e-13]}}, "on_G₀W₀'s_levels": {"G₀W₀_levels_[binding_eV,kinetic_eV,electrons,make-up]": [[7.7, 39.1, 2, "75% N 2p"], [10.7, 40.0, 2, "52% N 2p"], [10.7, 55.9, 4, "98% O 2p"], [12.0, 41.7, 2, "68% C 2p"], [12.3, 29.7, 2, "51% C 2p, 47% H 1s"], [13.0, 31.6, 2, "56% C 2p, 36% H 1s"], [13.2, 28.5, 2, "50% C 2p, 41% H 1s"], [13.9, 29.8, 2, "55% C 2p, 33% H 1s"], [14.5, 32.7, 2, "68% C 2p"], [15.3, 25.0, 2, "64% C 2p, 32% H 1s"], [15.8, 29.6, 2, "58% C 2p, 20% H 1s"], [15.9, 24.2, 2, "60% C 2p, 26% H 1s"], [15.9, 51.1, 2, "74% O 2p"], [19.0, 35.6, 2, "34% C 2p, 27% H 1s"], [20.1, 38.2, 2, "39% C 2s, 33% H 1s"], [22.8, 39.5, 2, "42% C 2s, 28% H 1s"], [24.4, 36.5, 2, "57% C 2s, 25% H 1s"], [26.9, 44.9, 2, "37% N 2s, 35% C 2s"], [29.0, 73.4, 2, "78% O 2s"], [279.7, 435.5, 8, "99% C 1s", "DFT's"], [390.4, 601.4, 2, "100% N 1s", "DFT's"], [521.0, 793.9, 2, "100% O 1s", "DFT's"]], "BEB_cross_section_Å²": {"8 eV": 0.074, "10 eV": 0.524, "12 eV": 1.26, "15 eV": 3.32, "20 eV": 7.59, "30 eV": 13.7, "50 eV": 18.5, "70 eV": 19.5, "100 eV": 18.9, "200 eV": 14.9, "500 eV": 8.7, "1000 eV": 5.26}, "its_peak": {"eV": 72, "Å²": 19.5}, "BEB_rate_coefficient_for_Maxwellian_electrons_m³_per_s": {"kT = 2 eV": 7.8e-16, "kT = 3 eV": 5e-15, "kT = 5 eV": 2.9e-14, "kT = 10 eV": 1.4e-13}, "agreement": "Its first level, at 7.65 eV, is 3% above ωB97M-V's vertical ionisation energy. Its peak is 11% above that on Hartree–Fock's levels, and its rate at kT = 3 eV is 13% above theirs."}, "in_ωB97M-V": {"dipole_moment_D": 0.36, "mean_polarisability_Å³": 13.0}, "atoms_in_ωB97X-D3(BJ)_Å": "Mg 0.000 0.000 0.000; C 0.577 0.498 -2.878; C -0.466 -0.614 -2.827; N -0.805 -0.914 -1.457; C -1.789 -1.958 -1.303; C -2.081 -2.195 0.174; H 0.189 1.422 -2.409; H 1.501 0.195 -2.349; H 0.868 0.758 -3.907; H -1.359 -0.297 -3.408; H -0.066 -1.508 -3.354; H -2.739 -1.701 -1.822; H -1.445 -2.912 -1.761; H -2.829 -2.987 0.334; H -2.475 -1.277 0.649; H -1.164 -2.503 0.711; O 0.756 0.847 1.354; H 1.149 1.305 2.086", "run_times": ["ωB97X-D3(BJ) relaxations of a neutral species, with its vibrations, and its single points in four functionals and with spin–orbit coupling, and its ions at that structure, its Hartree–Fock orbitals and its dipole in small fields, in PySCF (18 atoms): 683 s on 8 vCPUs (AMD EPYC).", "ωB97X-D3(BJ) single points of a neutral and its cation, with the neutral's Hartree–Fock orbitals and G0W0 levels, in PySCF (18 atoms): 69 s on 8 vCPUs (AMD EPYC)."]}